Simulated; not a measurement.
{"formula": "NiInTeO6", "space_group": "P4_2nm", "property": "phonon spectrum", "method": {"name": "harmonic phonons by finite displacements in r²SCAN+U", "program": "The DFT code for the forces and phonopy 4.13 for the interpolation, with our own scripts for the force constants and sums", "known_error": "In our tests of r²SCAN on magnetic insulators, mostly with a U, the highest optical frequency at Γ, without any longitudinal shift, was typically 1% from the measured one and at worst 35% (17 crystals), and the entropy, which lacks the spins' part, up to 22% too low (4)."}, "notes": ["The force constants are from frozen waves at 8 distinct wavevectors, on a superlattice that is at least 9 Å across. The softest waves were calculated again with more k-points.", "Its magnetic state has less symmetry than its space group, as has any distortion that comes with it, which can split modes, and where it makes two kinds of one named point, the softer is listed.", "The sums over the modes are given whether or not the crystal survives to each temperature, and leave out anharmonicity, thermal expansion and the spins' part.", "An instability between the calculated wavevectors could be missed, as could a weak one to a uniform strain.", "The Debye temperature is that of a Debye spectrum with the same mean frequency, and can lie far from the usual one, which rests on the sound waves.", "The dispersion's lines are in the reciprocal axes of the conventional cell, and run from Γ up to the wave that doubles the primitive cell. A point with * is interpolated, which is least sure for the lowest branches, and can make a real mode imaginary. On a superlattice under 10 Å across, a low mode with * can be off by half or more, as one was in our test of HfVGe. The moments make some equivalent directions unlike. Each line is only one of those, and its indices don't say which. Here the interpolation may well make the lowest modes too soft. Without the LO–TO splitting, its longitudinal modes may be too low at ζ = 0, and any interpolated point is less sure.", "The values leave out spin–orbit coupling.", "The remaining notes are on the crystal's structure and ground state.", "In our tests on oxides, the gap in r²SCAN with a U missed measured ones by 0.5 eV on average, and was about as often too wide as too narrow.", "r²SCAN+U can choose the wrong magnetic order, or give one to a crystal that really has none."], "caution": "Some of these results are doubtful; see the notes after them.", "structure": {"cell": {"a": 4.724, "c": 9.162}, "sites": [["Ni", "2a", 0, 0, 0], ["In", "2a", 0, 0, 0.3336], ["Te", "2a", 0, 0, 0.6661], ["O", "4c", 0.1776, 0.1776, 0.8349], ["O", "4c", 0.196, 0.196, 0.5166], ["O", "4c", 0.2053, 0.2053, 0.1597]], "relaxed_in": "r²SCAN+U (U = 2.4 eV on Ni)", "starting_structure": "a calculated one from the Alexandria database"}, "values": {"has_imaginary_modes": false, "highest_frequency_cm-1": 747, "optical_frequencies_at_gamma_cm-1": [78, 79, 103, 141, 141, 150, 153, 154, 167, 197, 197, 228, 232, 251, 251, 266, 270, 270, 272, 277, 278, 285, 292, 292, 332, 366, 375, 398, 400, 450, 477, 478, 480, 483, 510, 510, 525, 570, 580, 580, 582, 617, 617, 622, 630, 650, 650, 728, 732, 735, 747], "frequencies_at_zone_boundary_cm-1": {"Z": [22, 22, 59, 59, 127, 127, 133, 133, 141, 141, 167, 167, 203, 203, 219, 219, 251, 251, 253, 253, 264, 264, 278, 278, 289, 289, 325, 325, 371, 371, 414, 414, 455, 455, 461, 461, 522, 522, 541, 541, 577, 577, 580, 580, 614, 614, 626, 626, 651, 651, 732, 732, 740, 740], "A": [80, 80, 85, 85, 137, 144, 144, 174, 177, 177, 196, 196, 200, 201, 213, 221, 225, 225, 238, 239, 255, 255, 289, 293, 307, 307, 311, 325, 326, 331, 424, 424, 449, 453, 466, 466, 490, 511, 531, 531, 550, 556, 581, 581, 616, 617, 657, 657, 658, 665, 727, 734, 736, 741], "M": [82, 82, 89, 89, 116, 116, 151, 151, 170, 170, 198, 198, 207, 207, 216, 216, 238, 238, 254, 254, 256, 256, 291, 291, 304, 304, 310, 310, 335, 335, 407, 407, 444, 444, 486, 486, 501, 501, 521, 521, 553, 553, 580, 580, 619, 619, 656, 656, 661, 661, 728, 728, 739, 739], "X": [92, 93, 115, 116, 132, 132, 151, 152, 163, 163, 171, 171, 194, 195, 214, 215, 237, 237, 254, 254, 272, 272, 282, 282, 310, 311, 330, 331, 347, 348, 396, 396, 447, 448, 492, 493, 500, 503, 519, 520, 536, 536, 604, 605, 611, 612, 660, 661, 672, 675, 727, 727, 732, 732], "R": [113, 113, 124, 125, 142, 143, 150, 150, 151, 152, 173, 173, 193, 193, 221, 222, 235, 235, 246, 246, 258, 258, 272, 272, 318, 318, 338, 339, 345, 346, 411, 413, 448, 450, 474, 475, 518, 519, 528, 528, 532, 532, 606, 606, 612, 612, 659, 659, 673, 677, 727, 728, 731, 732]}, "dispersion_cm-1": {"(ζ, 0, 0)": {"ζ = 0": [0, 0, 0, 78, 79, 103, 141, 141, 150, 153, 154, 167, 197, 197, 228, 232, 251, 251, 266, 270, 270, 272, 277, 278, 285, 292, 292, 332, 366, 375, 398, 400, 450, 477, 478, 480, 483, 510, 510, 525, 570, 580, 580, 582, 617, 617, 622, 630, 650, 650, 728, 732, 735, 747], "ζ = 1/4*": [47, 77, 85, 95, 104, 129, 138, 148, 155, 158, 158, 173, 197, 202, 222, 225, 236, 252, 256, 267, 269, 278, 279, 282, 285, 305, 309, 329, 355, 368, 398, 400, 446, 462, 487, 489, 495, 508, 513, 524, 546, 551, 594, 604, 609, 612, 646, 647, 659, 660, 728, 731, 732, 742], "ζ = 1/2": [93, 93, 115, 115, 132, 132, 152, 152, 163, 163, 171, 171, 194, 194, 214, 214, 237, 237, 254, 254, 272, 272, 282, 282, 310, 310, 331, 331, 348, 348, 398, 398, 449, 449, 493, 493, 502, 502, 519, 519, 536, 536, 604, 604, 612, 612, 660, 660, 674, 674, 727, 727, 732, 732]}, "(ζ, ζ, 0)": {"ζ = 0": [0, 0, 0, 78, 79, 103, 141, 141, 150, 153, 154, 167, 197, 197, 228, 232, 251, 251, 266, 270, 270, 272, 277, 278, 285, 292, 292, 332, 366, 375, 398, 400, 450, 477, 478, 480, 483, 510, 510, 525, 570, 580, 580, 582, 617, 617, 622, 630, 650, 650, 728, 732, 735, 747], "ζ = 1/4*": [56, 72, 79, 117, 121, 143, 152, 154, 157, 159, 162, 180, 185, 205, 210, 223, 243, 249, 254, 257, 270, 278, 280, 283, 298, 299, 314, 324, 344, 363, 395, 406, 440, 463, 484, 489, 496, 511, 517, 519, 536, 563, 580, 600, 615, 618, 645, 655, 656, 671, 726, 730, 734, 740], "ζ = 1/2": [82, 82, 89, 89, 116, 116, 151, 151, 170, 170, 198, 198, 207, 207, 216, 216, 238, 238, 254, 254, 256, 256, 291, 291, 304, 304, 310, 310, 335, 335, 407, 407, 444, 444, 486, 486, 501, 501, 521, 521, 553, 553, 580, 580, 619, 619, 656, 656, 661, 661, 728, 728, 739, 739]}, "(0, 0, ζ)": {"ζ = 0": [0, 0, 0, 78, 79, 103, 141, 141, 150, 153, 154, 167, 197, 197, 228, 232, 251, 251, 266, 270, 270, 272, 277, 278, 285, 292, 292, 332, 366, 375, 398, 400, 450, 477, 478, 480, 483, 510, 510, 525, 570, 580, 580, 582, 617, 617, 622, 630, 650, 650, 728, 732, 735, 747], "ζ = 1/4*": [13, 14, 65, 69, 69, 112, 141, 142, 156, 159, 161, 161, 199, 199, 209, 237, 251, 252, 252, 266, 267, 267, 278, 278, 291, 291, 305, 333, 368, 374, 405, 407, 453, 465, 467, 467, 516, 517, 519, 532, 570, 580, 580, 583, 615, 616, 623, 629, 651, 651, 729, 732, 736, 744], "ζ = 1/2": [22, 22, 59, 59, 127, 127, 133, 133, 141, 141, 167, 167, 203, 203, 219, 219, 251, 251, 253, 253, 264, 264, 278, 278, 289, 289, 325, 325, 371, 371, 414, 414, 455, 455, 461, 461, 522, 522, 541, 541, 577, 577, 580, 580, 614, 614, 626, 626, 651, 651, 732, 732, 740, 740]}}, "density_of_states": {"bin_width_cm-1": 40, "percent_of_modes": [0, 2, 6, 9, 8, 8, 11, 6, 6, 1, 3, 6, 5, 7, 3, 5, 7, 0, 7]}, "mean_frequency_cm-1": 375, "mean_frequency_by_element_cm-1": {"Ni": 267, "In": 177, "Te": 239, "O": 449}, "debye_temperature_of_the_mean_frequency_K": 720, "widest_gap_cm-1": 49, "branch_groups": [{"branches": 30, "range_cm-1": [0, 375], "kinetic_energy_percent": {"O": 46, "In": 19, "Ni": 18, "Te": 17}}, {"branches": 2, "range_cm-1": [394, 425], "kinetic_energy_percent": {"O": 90}}, {"branches": 18, "range_cm-1": [440, 677], "kinetic_energy_percent": {"O": 92}}, {"branches": 4, "range_cm-1": [726, 747], "kinetic_energy_percent": {"O": 97}}], "zero_point_energy_meV_per_atom": 69.8, "vibrational_free_energy_meV_per_atom": {"50 K": 70, "100 K": 68, "200 K": 60, "298 K": 45, "600 K": -37, "1000 K": -201}, "vibrational_entropy_J_per_K_mol_atoms": {"50 K": 1.0, "100 K": 4.1, "200 K": 11.6, "298 K": 18.2, "600 K": 33.0, "1000 K": 45.1}, "isochoric_heat_capacity_J_per_K_mol_atoms": {"50 K": 2.4, "100 K": 7.2, "200 K": 14.5, "298 K": 18.6, "600 K": 23.0, "1000 K": 24.2}, "isochoric_specific_heat_at_298_K_J_per_g_K": 0.423, "mean_on_site_force_constant_N_per_m": {"Ni": 289, "In": 289, "Te": 605, "O": 224}, "rms_displacement_along_one_axis_at_298_K_Å": null, "rms_displacement_along_one_axis_at_0_K_Å": null, "rms_displacement_by_axis_at_298_K_Å": null}, "ground_state": {"method": "r²SCAN+U", "program": "dft", "energy_above_hull_meV_per_atom": 99, "magnetic_order": "antiferromagnetic"}, "notes_on_the_results": {"notes": ["With so small a gap the electrons are smeared by 0.15 eV, as a metal's are, which can put some of them across it.", "The band gap in r²SCAN+U is too small for Born charges, so the LO–TO splitting is left out near Γ, and the top of each band of modes may be too low. So may the highest frequency, and any gap between the bands may be too wide or not be real.", "No mode is imaginary at the wavevectors that were calculated. Between them the interpolation dips to 9i cm⁻¹ in a few modes, which is probably its own error.", "The zone's boundary is listed only where a wave doubles the cell. The softest mode there has 31% of its kinetic energy on Te, 30% on In, 27% on O and 13% on Ni, and moves the atoms mostly perpendicular to c. O moves furthest.", "The displacements are unsettled and may be far off, and the sums at 50 to 200 K are less sure than the rest, since they rest on the longest waves, which the interpolation makes too soft.", "The forces are those of its calculated antiferromagnetic order at 0 K.", "The remaining notes are on the crystal's structure and ground state.", "The ground state's band edges weren't searched for again with spin–orbit coupling, so its gap with that may be too wide."]}, "run_times": {"this_property": ["r²SCAN+U single point, 273 runs (spin-polarised): from 30 s (36 atoms, 96 k-points) to 6.7 min (72 atoms, 128 k-points) on 16 vCPUs, summing to 8.5 h.", "phonopy, phonon spectrum and thermal properties from given force constants (18 atoms): 2 s on 4 vCPUs (Intel Xeon).", "phonopy, phonon density of states from given force constants (18 atoms): 2 s on 4 vCPUs (Intel Xeon).", "phonopy, phonon dispersion from given force constants (18 atoms): 2 s on 4 vCPUs (Intel Xeon).", "Together these used 135 vCPU-hours."]}}